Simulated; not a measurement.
{"formula": "K3Tl3CaBr8", "space_group": "R-3m", "property": "refractive index and optical absorption", "method": {"name": "r²SCAN+rVV10 by independent particles, moved to HSE06's gap, without excitons, local fields, phonons or spin–orbit coupling", "program": "dft", "known_error": "In our tests on 54 crystals with direct gaps over 1.2 eV, it missed the refractive index measured below the gap by 3% on average, while Abbe numbers were about a quarter too high, and absorption near the edge was often only half the measured."}, "notes": ["If p, d or f levels of Tl form a band edge, spin–orbit coupling mixes them, which can shrink the spread between polarisations.", "The onsets share the error of HSE06's gap. In our tests on ten halides of Tl or Pb, HSE06 without spin–orbit coupling missed the measured gap by 0.3 eV on average, either way.", "In our tests on five halides of Tl or Pb, HSE06's gap with the coupling was 0.4 to 1.0 eV narrower than the measured one.", "Coordinates of k are in the reciprocal axes of the conventional cell.", "The remaining notes are on the crystal's structure and ground state.", "Without spin–orbit coupling, the gap in r²SCAN+rVV10 of a halide of Tl or Pb is typically about 10% too narrow.", "With spin–orbit coupling a gap in r²SCAN+rVV10 is usually too narrow, so it needn't be nearer the real one than the gap without."], "caution": "Some of these results are doubtful; see the notes after them.", "structure": {"cell": {"a": 9.211, "c": 22.836}, "sites": [["K", "9d", 0.5, 0, 0.5], ["Tl", "9e", 0.5, 0, 0], ["Ca", "3b", 0, 0, 0.5], ["Br", "6c", 0, 0, 0.2474], ["Br", "18h", 0.1496, 0.8504, 0.573]], "relaxed_in": "r²SCAN+rVV10", "starting_structure": "a calculated one from the Alexandria database"}, "values": {"refractive_index_at_long_wavelengths": 1.82, "electronic_permittivity": 3.3, "refractive_index_at_589_nm": 1.87, "refractive_index_at_589_nm_by_polarisation": {"across c": 1.85, "along c": 1.89}, "birefringence_at_long_wavelengths": 0.034, "birefringence_at_589_nm": 0.04, "abbe_number": 23, "onset_of_direct_absorption_at_1_per_μm_eV": 4.47, "onset_above_band_gap_eV": 0.11, "onset_of_direct_absorption_at_10_per_μm_eV": 5.02, "direct_absorption_at_589_nm_per_μm": 0, "efficiency_of_an_ideal_solar_cell_0.5_μm_thick_by_direct_absorption_percent": 0.0}, "ground_state": {"method": "r²SCAN+rVV10", "program": "dft", "energy_above_hull_meV_per_atom": 30, "magnetic_order": "none"}, "notes_on_the_results": {"notes": ["Every transition is moved up by 0.48 eV, which makes the least direct gap 4.36 eV, as in HSE06. That is also its band gap.", "The transition across r²SCAN+rVV10's least direct gap, at the zone-boundary point k = (0, 0, 1.5), is allowed: its Kane energy 2|p|²/m is 1.79 eV, as a mean over polarisations (0.00 across c and 5.4 along c).", "Some polarisation reaches 1 per μm at 4.37 eV, and at 4.88 eV all of them do, a spread of 0.51 eV. By axis, it is first reached at 4.88 eV across c and 4.37 eV along c.", "Up to 11 eV, the mean ε₂, smoothed by 0.1 eV, has peaks of 6.7 at 6.4 eV, 5.0 at 7.4 eV and 3.5 at 9.2 eV.", "Spin–orbit coupling, which is left out, narrows the least direct gap by 0.25 eV, and may move the onsets by as much."]}, "run_times": {"this_property": ["HSE06 single point with band energies (15 atoms, 2×2×2 k-mesh, bands at 1 k-point): 7 s on 16 vCPUs (AMD EPYC).", "r²SCAN+rVV10 single point with independent-particle optics (15 atoms, 3×3×3 k-mesh, 166 bands, k·p interpolation between the k-points): 76 s on 4 vCPUs (Intel Xeon).", "r²SCAN+rVV10 single point with independent-particle optics (15 atoms, 3×3×3 k-mesh, 1 k-point for the optics, 49 empty bands): 55 s on 4 vCPUs (Intel Xeon).", "Together these used 11 vCPU-minutes."]}}